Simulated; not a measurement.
{"formula": "ErMn2", "space_group": "P6_3/mmc", "property": "magnetic moments under pressure", "method": {"name": "r²SCAN, from cells of slightly less and more volume with the shape and atoms relaxed, at 0 K", "program": "our DFT code", "known_error": "In our tests of r²SCAN on three strongly magnetic metals, the net moment's fall with pressure was within 12% of the measured one in two of them, but three times too small in YFe₂, and in 29 crystals whose d ln m/d ln V was 1 or more, another meta-GGA found no magnetic order in half, and typically differed by a factor of two in the rest; none of those tests used our PAW files with 4f in the core."}, "notes": ["r²SCAN can give V, Cr or Mn moments that are too large, or that the real metal lacks, and may then make it far too soft. In one test, on ten metals in which a third or more of the atoms were of those elements and had at least 1 μB, three bulk moduli were 24 to 43% below the measured ones, and the rest within 18%.", "The remaining notes are on the crystal's structure and ground state.", "A real form can lie above another if it is made at high pressure or temperature. DFT can also misrank two forms, as r²SCAN puts rutile above anatase, and hcp Co above bcc.", "Er is calculated as trivalent, with its 4f electrons held in the core, so their moment and levels are left out. Its PAW file is pslibrary's, regenerated with an added f projector that was set by agreement with VASP.", "r²SCAN can give a metal moments that are too large, or that the real one lacks, and can choose the wrong order.", "r²SCAN's large moments on Mn made several metals' volumes over 5% too large in our tests."], "caution": "The crystal's structure or ground state is in some doubt; see the notes after the results.", "values": {"log_moment_slope_with_log_volume": 0.7, "hydrostatic_bulk_modulus_GPa": 57.5}, "structure": {"cell": {"a": 5.479, "c": 8.979}, "sites": [["Er", "4f", "1/3", "2/3", 0.0622], ["Mn", "2a", 0, 0, 0], ["Mn", "6h", 0.8322, 0.6644, 0.25]], "relaxed_in": "r²SCAN", "starting_structure": "a measured one from the Crystallography Open Database"}, "ground_state": {"method": "r²SCAN", "program": "our DFT code", "energy_above_hull_meV_per_atom": 11, "magnetic_order_without_4f_moments": "antiferromagnetic"}, "notes_on_the_results": {"notes": ["With 2% less and more volume (steps of 0.02 in ln V), and the shape and atoms relaxed, in the same magnetic order, the pressure changes by +1.18 and −1.12 GPa, which is a bulk modulus of 57.5 GPa. Each 1% of volume changes a by 0.33% and c by 0.33%.", "The integral of the spin density's size, which is 2.88 μB per atom, changes by −1.43% when squeezed and by +1.36% when stretched, so d ln m/d ln V is 0.70.", "The remaining notes are on the crystal's structure and ground state.", "Its volume ends 12% larger than in the measured structure from which it began, which is beyond the usual error.", "The crystal lies 11 meV per atom above another structure of this formula, one from the Materials Project in space group Fd-3m.", "A non-collinear magnetic order, of which none was calculated, is likely to be lower.", "In its magnetic order, a distortion strains the crystal by up to 0.5% and shifts atoms by up to 0.10 Å, which is averaged out in the structure that is given."]}, "run_times": {"this_property": ["Our DFT code, r²SCAN relaxation in a fixed cell, 6 runs (24 atoms, 192 k-points, spin-polarised): from 1.8 min (1 step) to 4.5 min (5 steps) on 16 vCPUs (AMD EPYC), summing to 21 min."]}}